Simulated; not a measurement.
{"title": "On bare bixbyite Sc₂O₃(111), AlCl₃ converts the oxide: one Sc atom leaves with Cl ligands, and the rest of the reagent stays", "sort": "conversion", "process": "A model of a step in thermal atomic layer etching. Materials and reagents are varied systematically, so this pair needn't be a known or workable etch.", "surface": "bare bixbyite Sc₂O₃(111). The reacting atom is one of the top Sc atoms, chosen for its low coordination. It starts with 5 O as neighbours.", "notation": "Each energy is that of its equation's right side less the left, so it's negative where energy is released. What isn't in square brackets is a gas.", "series": [{"series": "On oxides, AlCl₃ converts the oxide: a metal atom leaves with Cl ligands, and the rest of the reagent stays", "what_changes": "the surface", "here": "bare bixbyite Sc₂O₃(111)"}, {"series": "On the (111) face of a bixbyite oxide, AlCl₃ converts the oxide: a metal atom leaves with Cl ligands, and the rest of the reagent stays", "what_changes": "the compound", "here": "Sc₂O₃"}, {"series": "On bare bixbyite Sc₂O₃(111), a reagent converts the oxide: one Sc atom leaves with Cl ligands, and the rest of the reagent stays", "what_changes": "the reagent", "here": "AlCl₃"}, {"series": "On bare bixbyite Sc₂O₃(111), MCl₃ converts the oxide: one Sc atom leaves with Cl ligands, and the rest of the reagent stays", "what_changes": "the central atom M", "here": "Al"}], "method": {"slab": "The slab was cut from the crystal, at r²SCAN+rVV10's lattice, as a stoichiometric and nonpolar one whose ending the learned potential PET-MAD chose. Both its sides were relaxed in r²SCAN+rVV10 before its lowest atoms were held. For this record DFT relaxed all but the 34 held atoms of the slab's 120 (Sc₄₈O₇₂), in a periodic cell of 13.88 by 13.88 Å at 60° (1.67 nm²) that is 27.5 Å high.", "dft": "Plane-wave PAW DFT in our DFT code, with a cutoff of 570 eV (around which the plane waves fade out), the Γ point alone, Gaussian smearing of 0.02 eV and a dipole correction. Each gas is one molecule in a box, at the same cutoff. Structures were converged on r²SCAN+rVV10's own forces, to 0.03 eV/Å unless a doubt says otherwise, by our optimiser, in which a learned potential only chooses the next point. Each energy is then a single point with a search for lower electronic states, magnetic ones included. The values in HSE06-D3(BJ), rev-vdW-DF2, RPBE and ωB97M-V are such single points on r²SCAN+rVV10's structures, and not those methods' own minima or saddles. RPBE has no dispersion term, so can put a state that dispersion binds, as it does a large adsorbed molecule, far too high.", "search": "Each changed surface was searched with the potential PET-MAD-S 1.6, learned from r²SCAN without spin, with D3(BJ) added, in 432 relaxations from random starts, short hot dynamics, ligands placed anew and hops of anions. Only forms in which every ligand is whole and bonded to some metal atom or the new centre, and no other metal atom has moved by over 1.6 Å, were counted. Those counts include a deeper search, from new starts and with more moves of anions, for the surface with 1 Al in place of its Sc atom. Molecules' shapes and spins were searched with the learned potential OrbMol-v2. DFT relaxed the lowest one or few of each, and its own lowest is given. A lower form may exist."}, "known_errors": ["This sort of step hasn't been checked against measurements on surfaces.", "A search with twice the effort and another seed led DFT to a form of one of the changed surfaces over 0.1 eV lower in 11 of 46 repeated cases (by up to 1.33 eV). Those repeats were made without any deeper search. On halides, slabs with 1.5 to 2.1 times the atoms changed 12 cases' energies by 0.076 eV on average (2.1% of their mean size), and by at most 0.22. VASP, on the same structures and where it found the same total moments, changed 26 cases' energies by 0.035 eV on average (1.3% of their mean size), and by at most 0.18. A finer k-mesh changed 24 cases' energies by 0.007 eV on average (0.2% of their mean size), and by at most 0.08.", "With two or more ligands on the atom, one search alone can miss a far lower form. ", "Molecules and crystals passed our check of the changes between like cases, against measured or tabulated enthalpies, which include the vibrations that these energies lack. r²SCAN+rVV10's mean errors, with their shares of the enthalpies' mean size, were 0.17 eV (5%) for 19 sublimations of halides, 0.10 eV (9%) for 13 gaseous dimers and adducts, 0.31 eV (33%) for 9 gas reactions that each exchange two to four F for Cl (half of it from InF₃ alone) and 0.33 eV (35%) for 4 reactions that form gaseous acetylacetonates. In the first two groups its values mostly lie above the enthalpies. On r²SCAN+rVV10's structures the four shares were 4, 8, 50 and 52% in HSE06-D3(BJ); 11, 10, 39 and 46% in rev-vdW-DF2; 43, 42, 41 and 53% in RPBE; 4, 5, 35 and 24% in ωB97M-V.", "Energies are electronic ones, extrapolated to no smearing, with no zero-point, thermal or entropy terms and no spin–orbit coupling. They hold for this slab and coverage, and the slab's size wasn't varied for this case.", "These are differences between minima. No barrier was calculated, nor any decomposition of the ligands, and each gas is the one written molecule, though some would condense or form larger ones.", "A conversion counts from the free reagent and the bare surface, so it includes the binding of all that stays. The merely adsorbed reagent may lie far lower, so a negative value doesn't show that the oxide is etched."], "values": [{"quantity": "energy of the conversion", "definition": "[the starting surface] + AlCl₃ → [the surface with 1 Al in place of its Sc atom] + ScCl₃", "eV": {"r²SCAN+rVV10": 0.59, "HSE06-D3(BJ)": 0.72, "rev-vdW-DF2": 0.55, "RPBE": 0.38, "ωB97M-V": 0.61}, "agreement": "The 4 methods with dispersion agree on the sign, and span 0.17 eV, or 29% of r²SCAN+rVV10's value. RPBE, without dispersion, has the same sign as r²SCAN+rVV10."}], "states": {"about": "All of these are r²SCAN+rVV10's, unless a key names another method. An atom's number is its place in the cell, and a bonded neighbour is any atom within about 1.3 times the sum of the covalent radii. A slab's gap and edges are those of the whole thin slab at its k-points, surface states and underside included, so they aren't the material's own. Where a molecule has no bound empty level, its LUMO is a state of its box. The dipole is the whole cell's, and is positive where its positive end is on top. Numbers differ from state to state. Positions are those of the reacting atom, its ligands and their bonded neighbours, or of the atoms around a vacancy, with the vacuum along +z.", "each": [{"state": "the starting surface", "formula": "Sc₄₈O₇₂", "bonded_neighbours_Å": {"Sc23": "O100 2.03, O74 2.04, O104 2.08, O101 2.09, O83 2.23"}, "bonds_that_tie_it_to_the_surface_Å": {"Sc23": [2.03, 2.04, 2.08, 2.09, 2.23]}, "bader_charges_e": {"Sc23": 2.08}, "gap_eV": {"r²SCAN+rVV10": 4.13, "HSE06-D3(BJ)": 5.11}, "band_edges_from_the_vacuum_eV": {"r²SCAN+rVV10": {"highest_filled": -6.4, "lowest_empty": -2.27}, "HSE06-D3(BJ)": {"highest_filled": -7.08, "lowest_empty": -1.97}}, "dipole_e_Å": 0.0, "positions_Å": "Sc23 18.87 11.12 12.78; O74 19.23 11.01 10.78; O83 17.01 12.08 12.01; O100 17.41 9.79 13.26; O101 19.23 13.15 13.15; O104 20.63 10.08 13.15"}, {"state": "AlCl₃", "formula": "AlCl₃", "bonded_neighbours_Å": {"Al1": "Cl3 2.07, Cl2 2.07, Cl4 2.07"}, "bader_charges_e": {"Al1": 2.44, "Cl4": -0.81}}, {"state": "the surface with 1 Al in place of its Sc atom", "formula": "AlSc₄₇O₇₂", "bonded_neighbours_Å": {"Al120": "O99 1.83, O73 1.83, O103 1.85, O100 1.87"}, "bonds_that_tie_it_to_the_surface_Å": {"Al120": [1.83, 1.83, 1.85, 1.87]}, "bader_charges_e": {"Al120": 2.57}, "gap_eV": {"r²SCAN+rVV10": 3.92, "HSE06-D3(BJ)": 4.9}, "band_edges_from_the_vacuum_eV": {"r²SCAN+rVV10": {"highest_filled": -6.17, "lowest_empty": -2.25}, "HSE06-D3(BJ)": {"highest_filled": -6.85, "lowest_empty": -1.95}}, "dipole_e_Å": 0.02, "positions_Å": "O73 19.21 11.03 10.80; O99 17.62 9.91 13.04; O100 19.23 12.87 13.03; O103 20.53 10.16 13.04; Al120 18.98 11.07 12.62"}, {"state": "ScCl₃", "formula": "ScCl₃", "bonded_neighbours_Å": {"Sc1": "Cl3 2.27, Cl4 2.28, Cl2 2.28"}, "bader_charges_e": {"Sc1": 1.98, "Cl2": -0.66, "Cl3": -0.66, "Cl4": -0.66}, "homo_lumo_gap_eV": {"r²SCAN+rVV10": 4.29, "HSE06-D3(BJ)": 5.26}, "positions_Å": "Sc1 7.65 8.09 7.70; Cl2 9.84 8.27 7.10; Cl3 6.17 7.08 6.30; Cl4 6.94 8.92 9.69"}]}, "run_times": ["r²SCAN+rVV10 relaxation in our DFT code, with the learned potential PET-MAD choosing the steps, 2 runs (120 atoms): 40 to 74 s each on 16 vCPUs (AMD EPYC, Intel Xeon).", "r²SCAN+rVV10 single point in our DFT code, with a search for lower electronic states, 2 runs (120 atoms): 96 to 167 s each on 16 vCPUs (AMD EPYC, Intel Xeon).", "search for low forms with the learned potential PET-MAD and D3(BJ), 4 runs (120 to 122 atoms): 2,216 to 4,871 s each on 16 vCPUs (AMD EPYC).", "search for low forms with the learned potential PET-MAD and D3(BJ) (120 atoms): 2,030 s on 32 vCPUs (Intel Xeon).", "rev-vdW-DF2 single point in our DFT code, with a search for lower electronic states, 2 runs (120 atoms): 44 to 160 s each on 16 vCPUs (AMD EPYC, Intel Xeon).", "RPBE single point in our DFT code, with a search for lower electronic states, 2 runs (120 atoms): 34 to 56 s each on 16 vCPUs (AMD EPYC).", "HSE06-D3(BJ) single point in our DFT code, with a search for lower electronic states (120 atoms): 22 s on one H200.", "ωB97M-V single point in our DFT code, with a search for lower electronic states (120 atoms): 44 s on one H200.", "search for a molecule's low forms with the learned potential OrbMol-v2, 2 runs (4 atoms): 10 to 16 s each on 8 vCPUs (AMD EPYC).", "r²SCAN+rVV10 relaxation of a molecule in our DFT code, with the learned potential OrbMol-v2 choosing the steps, 2 runs (4 atoms): 13 to 15 s each on 16 vCPUs (AMD EPYC).", "r²SCAN+rVV10 single point of a molecule in our DFT code, with a search for lower electronic states, 2 runs (4 atoms): 30 to 41 s each on 8 vCPUs (AMD EPYC).", "rev-vdW-DF2 single point of a molecule in our DFT code, with a search for lower electronic states, 2 runs (4 atoms): 22 to 23 s each on 8 vCPUs (AMD EPYC).", "RPBE single point of a molecule in our DFT code, with a search for lower electronic states, 2 runs (4 atoms): 10 s each on 8 vCPUs (AMD EPYC).", "HSE06-D3(BJ) single point of a molecule in our DFT code, with a search for lower electronic states, 2 runs (4 atoms): 23 to 28 s each on 8 vCPUs (AMD EPYC).", "ωB97M-V single point of a molecule in our DFT code, with a search for lower electronic states, 2 runs (4 atoms): 54 to 59 s each on 8 vCPUs (AMD EPYC).", "HSE06-D3(BJ) single point in our DFT code, with a search for lower electronic states (120 atoms): 953 s on 16 vCPUs (Intel Xeon).", "ωB97M-V single point in our DFT code, with a search for lower electronic states (120 atoms): 1,951 s on 16 vCPUs (Intel Xeon)."]}